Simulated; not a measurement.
{"formula": "Nb5Ni4P4", "space_group": "I4/m", "property": "orbital make-up of the electronic states", "method": {"name": "r²SCAN, with Löwdin's projections of the states", "program": "our DFT code", "known_error": "In our tests on 61 crystals, our DFT code and VASP agreed within 0.05 eV on a centre and 1 point on a share nine times in ten, but another choice of orbitals often changes a share by 10 to 60% of itself, and typically moves a centre by 0.1 eV, or by 0.3 for an early metal's d and 0.7 for a metal's p."}, "notes": ["Our DFT code projects the states on free atoms' orbitals, made orthogonal by Löwdin's method, and our own script averages over energy, so counts and shares are approximate.", "A shell's centre is the mean energy of the middle 80% of its filled states, over all its element's atoms, and its marks are the means around their 10% and 90% points. Its count includes its share of the bonds, so a formally empty shell has one too.", "Energies are from the Fermi level, and states are counted down to −12 eV, or −17 for Nb 4d and P 3p. A shell may have gaps between its marks, so its centre is a mean and needn't be a level. Weight in a distant band can pull a mark far out, and the centre too.", "Densities of states are of both spins, and are converged to about 5%, except beside narrow peaks and in dips. Those at the Fermi level are averaged over about 0.1 eV, so beside a steep edge they take in its tail.", "The rest of the states lies in shells that aren't named, such as most elements' outer s, or in no orbital, as between the atoms. Most metals' empty p shells aren't projected on, so their neighbours' counts and shares take in part of that weight."], "structure": {"cell": {"a": 9.93, "c": 3.511}, "sites": [["Nb", "2a", 0, 0, 0], ["Nb", "8h", 0.3054, 0.3689, 0], ["Ni", "8h", 0.1097, 0.5845, 0], ["P", "8h", 0.0551, 0.2607, 0]], "relaxed_in": "r²SCAN", "starting_structure": "a calculated one from the Materials Project"}, "values": {"filled_shells": {"Nb 4d": {"electrons_per_atom": 4.4, "centre_eV": -3.06, "lower_mark_eV": -7.4, "upper_mark_eV": -0.7}, "Ni 3d": {"electrons_per_atom": 8.8, "centre_eV": -2.39, "lower_mark_eV": -4.5, "upper_mark_eV": -0.8}, "P 3p": {"electrons_per_atom": 3.6, "centre_eV": -5.52, "lower_mark_eV": -7.2, "upper_mark_eV": -2.7}}, "states_at_the_fermi_level_per_eV_per_atom": 0.41, "mean_states_per_eV_per_atom_in_ranges_from_the_fermi_level": {"−1.5 to 0 eV": 0.76, "−0.3 to 0 eV": 0.48, "0 to 0.3 eV": 0.4, "0 to 1.5 eV": 0.46}, "shares_at_the_fermi_level_percent": {"Nb 4d": 53, "Ni 3d": 34, "P 3p": 7, "the rest": 6}, "states_at_the_fermi_level_per_eV_per_atom_of_its_element": {"Nb 4d": 0.57, "Ni 3d": 0.46, "P 3p": 0.099}}, "ground_state": {"method": "r²SCAN", "program": "our DFT code", "energy_above_hull_meV_per_atom": 0, "magnetic_order": "none"}, "notes_on_the_results": {"notes": ["Within 1.5 eV of the Fermi level the density of states, per eV and atom and averaged over about 0.1 eV, is highest (1.22) at −1.25 eV. Within 1.5 eV of the Fermi level it is lowest (0.35) at +0.40 eV."]}, "run_times": {"this_property": ["Our DFT code, r²SCAN single point with density of states (13 atoms, 11×11×11 k-mesh, 20×20×20 k-mesh for the density of states): 88 s on 16 vCPUs (AMD EPYC)."]}}